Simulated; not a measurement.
{"formula": "La2Rh4Zn3", "space_group": "Cmce", "property": "relaxed structure and formation energy", "method": {"name": "r²SCAN", "program": "dft", "known_error": "On alloys and other crystals with few anions or none in our tests, it missed measured formation enthalpies by 0.05 eV per atom and volumes by 1.5% on average. Its competing phases and elements may have used any of our builds. Put on one zero, their energies agreed within 0.13 meV per atom in nine of ten, but about one magnetic run in fifty ended in another state."}, "notes": ["A learned potential took the relaxation's first steps, and DFT finished it. No distortion of lower symmetry was looked for, except any that an order of spins or orbitals brings, so the crystal may be unstable against one.", "The hull is built from a list of measured and predicted phases of these elements, in the same method. Most of those were relaxed by a learned potential and then loosely by DFT, which in a few left the potential's cell as it was.", "In our tests the cohesive energies of 22 transition metals missed by 0.4 eV per atom on average, and a compound carries its elements' errors in proportion.", "The states at the Fermi level are averaged over about 0.1 eV.", "A label such as Rh1 counts that element's sites, in the structure's order.", "The formation energy is relative to double hcp La, fcc Rh and hcp Zn.", "Our list of phases has no other structure of this formula, so none was compared."], "structure": {"cell": {"a": 5.669, "b": 15.915, "c": 7.144}, "sites": [["La", "8f", 0, 0.1051, 0.4163], ["Rh", "8e", 0.25, 0.4279, 0.25], ["Rh", "8f", 0, 0.1704, 0.0169], ["Zn", "4a", 0, 0, 0], ["Zn", "8e", 0.25, 0.266, 0.25]], "relaxed_in": "r²SCAN", "before_relaxation": {"source": "a calculated one from the Open Quantum Materials Database", "space_group": "Cmce", "cell": {"a": 5.705, "b": 15.983, "c": 7.229}, "sites": [["La", "8f", 0, 0.105, 0.4156], ["Rh", "8e", 0.25, 0.4288, 0.25], ["Rh", "8f", 0, 0.1698, 0.0189], ["Zn", "4a", 0, 0, 0], ["Zn", "8e", 0.25, 0.2663, 0.25]]}}, "values": {"formation_energy_eV_per_atom": -0.635, "energy_above_hull_meV_per_atom": 42, "cohesive_energy_eV_per_atom": 4.42, "band_gap_eV": 0.0, "states_at_fermi_level_per_eV_per_atom": 0.39, "unenhanced_sommerfeld_coefficient_mJ_per_K2_per_mol_of_atoms": 0.92, "density_g_per_cm3": 9.13, "volume_Å3_per_atom": 17.9, "magnetic_order": "none", "dimensions_of_bonding": 3, "is_polar": false, "nearest_neighbours_Å": {"Rh–Zn": 2.55, "La–Rh": 2.82}, "neighbours": {"La": "8 Rh at 2.82 to 3.65 Å, 7 Zn at 3.16 to 3.45 Å and 3 La (1 at 3.55 and 2 at 3.70 Å)", "Rh1": "3 Zn (2 at 2.55 and 1 at 2.58 Å), 4 La (2 at 2.82 and 2 at 3.37 Å) and 4 Rh (2 at 2.83 and 2 at 2.84 Å)", "Rh2": "5 Zn (2 at 2.58, 2 at 2.66 and 1 at 2.71 Å), 2 Rh at 2.84 Å and 3 La (1 at 3.04 and 2 at 3.06 Å)", "Zn1": "6 Rh (4 at 2.55 and 2 at 2.71 Å) and 6 La (4 at 3.34 and 2 at 3.41 Å) [icosahedron]", "Zn2": "5 Rh (3 at 2.58 and 2 at 2.66 Å), 2 Zn at 2.83 Å and 4 La (2 at 3.16 and 2 at 3.45 Å)"}, "lowest_mixture_of_other_formulas": [{"formula": "LaRh2Zn3", "space_group": "P6/mmm", "share_of_atoms": 0.667, "formation_energy_eV_per_atom": -0.65, "structure_is_from": "our own calculations"}, {"formula": "LaRh2", "space_group": "Fd-3m", "share_of_atoms": 0.333, "formation_energy_eV_per_atom": -0.731, "structure_is_from": "the Materials Project"}], "energy_above_that_mixture_meV_per_atom": 42}, "notes_on_the_results": {"notes": ["The relaxed crystal is itself among the listed phases, one from OQMD.", "No lower state came from starting with parallel spins."]}, "run_times": {"relaxation_and_ground_state": ["The learned potential PET-MAD, first guess at the structure, which DFT may not use (18 atoms): 28 s on 4 vCPUs (AMD EPYC).", "r²SCAN single point, 5 runs (18 atoms): from 13 s (120 k-points, light settings) to 75 s (320 k-points) on 4 vCPUs, summing to 2.6 min.", "r²SCAN relaxation (18 atoms, 144 k-points, 5 steps): 82 s on 4 vCPUs (Intel Xeon Platinum 8488C).", "r²SCAN single point with band energies (18 atoms, 144 k-points, bands at 134 k-points): 3 s on one H100 GPU.", "Together these used 18 vCPU-minutes and 3 s of an H100."]}}